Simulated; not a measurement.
{"formula": "CaSb3O(PO4)3", "space_group": "P2_1/m", "property": "Mössbauer parameters", "of": {"nucleus": "121Sb"}, "method": {"name": "r²SCAN", "program": "dft", "known_error": "In our tests its isomer shifts missed 16 measured ones by 0.5 mm/s on average, and its quadrupole couplings missed 83 measured ones of various elements, three of them Sb's, by 10% in the median."}, "notes": ["The parameters are for atoms at rest. Velocities are for the γ ray of 37.13 keV. The coupling is eQVzz, for the ground level's tabulated quadrupole moment Q of −543 mb (Stone, IAEA, INDC(NDS)-0833, 2021). A site's number counts its element's sites in the structure's order.", "The isomer shift is against InSb, from the density at the nucleus by a straight line that is fitted to the measured shifts of 16 sites. In our tests that line put InSb itself at +0.47 mm/s, and not at zero. How well it ranks similar crystals hasn't been tested.", "Spin–orbit coupling is left out, which can move the gradients at and beside Sb. In our tests it moved some heavy elements' by next to nothing, and Bi's in Bi₂Se₃ by over half.", "The remaining notes are on the crystal's structure and ground state.", "The gap in r²SCAN is typically 20 to 30% too narrow, by our tests."], "caution": "The crystal's structure or ground state is in some doubt; see the notes after the results.", "structure": {"cell": {"a": 8.326, "b": 6.89, "c": 10.958, "beta": 104.79}, "sites": [["Ca", "2e", 0.3789, 0.25, 0.8046], ["Sb", "2a", 0, 0, 0], ["Sb", "2e", 0.3449, 0.25, 0.2453], ["Sb", "2e", 0.7482, 0.25, 0.4304], ["P", "2e", 0.1742, 0.25, 0.5111], ["P", "2e", 0.6903, 0.25, 0.0941], ["P", "2e", 0.7532, 0.25, 0.7445], ["O", "2e", -0.0103, 0.25, 0.4384], ["O", "2e", 0.1279, 0.25, 0.1244], ["O", "2e", 0.2724, 0.25, 0.4098], ["O", "2e", 0.515, 0.25, 0.0085], ["O", "2e", 0.6854, 0.25, 0.2342], ["O", "2e", 0.8352, 0.25, 0.6359], ["O", "2e", 0.9024, 0.25, 0.8642], ["O", "4f", 0.2199, 0.5587, 0.9232], ["O", "4f", 0.224, 0.0744, 0.6003], ["O", "4f", 0.3609, 0.5751, 0.2509]], "relaxed_in": "r²SCAN", "starting_structure": "a calculated one from the Materials Project"}, "values": {"sites": {"Sb1": {"isomer_shift_mm_per_s": -12.63, "quadrupole_coupling_mm_per_s": -4.27, "Vzz_1e21_V_per_m2": 9.75, "asymmetry": 0.54, "Vzz_axis": "at 76° to its shortest bond (to O)"}, "Sb2": {"isomer_shift_mm_per_s": -7.32, "quadrupole_coupling_mm_per_s": 17.01, "Vzz_1e21_V_per_m2": -38.8, "asymmetry": 0.13, "Vzz_axis": "at 20° to its shortest bond (to O)"}, "Sb3": {"isomer_shift_mm_per_s": -6.48, "quadrupole_coupling_mm_per_s": 10.69, "Vzz_1e21_V_per_m2": -24.4, "asymmetry": 0.53, "Vzz_axis": "towards a neighbouring O"}}, "mean_isomer_shift_mm_per_s": -8.81}, "ground_state": {"method": "r²SCAN", "program": "dft", "energy_above_hull_meV_per_atom": 138, "magnetic_order": "none"}, "notes_on_the_results": {"notes": ["By Löwdin's projections, Sb1's valence shell holds 1.92 s and 1.53 p electrons, of which the p orbital along the axis of Vzz holds 0.47 electrons, and the two across it 0.53 each on average; Sb2's valence shell holds 1.78 s and 1.70 p electrons, of which the p orbital along the axis of Vzz holds 0.71 electrons, and the two across it 0.50 each on average; Sb3's valence shell holds 1.74 s and 1.68 p electrons, of which the p orbital along the axis of Vzz holds 0.69 electrons, and the two across it 0.50 each on average. These counts move charge from anions to cations, so they compare only between sites with like neighbours, and to about 0.03 electron. In our tests such counts followed large changes of a gradient, but not always those of about 10%. In a few test crystals an s electron was worth about −19 mm/s of shift, and a p electron +1.", "The remaining notes are on the crystal's structure and ground state.", "Started from a learned potential's guess instead, DFT relaxes the crystal into another form, with space group P2_1/m and 15.20 Å³ per atom, which is 39 meV per atom lower, and which the energy above the hull doesn't count."]}, "run_times": {"this_property": ["r²SCAN single point with electric field gradients (40 atoms, 72 k-points): 24 s on 16 vCPUs (AMD EPYC).", "r²SCAN single point (40 atoms, 72 k-points): 32 s on 16 vCPUs (AMD EPYC).", "Together these used 15 vCPU-minutes."]}}